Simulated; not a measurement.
{"formula": "BaPd(IO3)4", "space_group": "P1", "property": "relaxed structure and ground state", "method": {"name": "vdW-DF3-opt2", "program": "VASP 6.6.1", "in_general": "The crystal is relaxed with density functional theory in VASP, a plane-wave PAW code, using vdW-DF3-opt2, a nonlocal van der Waals functional, with spin. DFT starts from a learned potential's guess (PET-MAD or PET-OMat) where that lies near the starting structure, and from the starting structure too where the guess goes far. A few collinear magnetic orders are tried wherever a moment survives, and the relaxation keeps the starting symmetry unless such an order lowers it. All this is at 0 K, for perfectly ordered crystals, without zero-point energy, spin–orbit coupling or a Hubbard U. VASP gives the energies, forces and stresses, and our own optimiser moves the atoms and the cell, with the stress corrected for the finite cutoff."}, "structure": {"cell": {"a": 5.688, "b": 7.265, "c": 7.966, "alpha": 105.66, "beta": 93.28, "gamma": 112.77}, "sites": [["Ba", "1a", 0.0106, -0.0001, -0.0078], ["Pd", "1a", 0.2039, 0.9952, 0.4772], ["I", "1a", 0.3035, 0.6812, 0.6821], ["I", "1a", 0.316, 0.6468, 0.1695], ["I", "1a", 0.6212, 0.3432, 0.8451], ["I", "1a", 0.6833, 0.3104, 0.3401], ["O", "1a", 0.0302, 0.3924, 0.0996], ["O", "1a", 0.0629, 0.7676, 0.591], ["O", "1a", 0.1017, 0.7903, 0.2328], ["O", "1a", 0.1598, 0.6765, 0.8845], ["O", "1a", 0.2791, 0.2033, 0.7177], ["O", "1a", 0.3307, 0.2228, 0.3619], ["O", "1a", 0.4421, 0.6562, 0.39], ["O", "1a", 0.494, 0.3301, 0.0532], ["O", "1a", 0.5747, 0.9425, 0.7752], ["O", "1a", 0.6315, 0.6032, 0.8643], ["O", "1a", 0.6717, 0.0545, 0.2152], ["O", "1a", 0.8171, 0.3255, 0.5625]], "relaxed_in": "vdW-DF3-opt2", "starting_structure": "a measured one from the Crystallography Open Database", "before_relaxation": {"space_group": "P1", "cell": {"a": 5.753, "b": 7.33, "c": 8.119, "alpha": 105.49, "beta": 94.39, "gamma": 112.42}, "sites": [["Ba", "1a", 0, 0, 0], ["Pd", "1a", 0.2128, 0.9973, 0.4757], ["I", "1a", 0.2985, 0.6913, 0.6889], ["I", "1a", 0.3077, 0.6441, 0.1756], ["I", "1a", 0.6072, 0.3428, 0.8489], ["I", "1a", 0.6821, 0.307, 0.3455], ["O", "1a", 0.0314, 0.3975, 0.0949], ["O", "1a", 0.0744, 0.7745, 0.5884], ["O", "1a", 0.1074, 0.7906, 0.2329], ["O", "1a", 0.1694, 0.6942, 0.8845], ["O", "1a", 0.2884, 0.212, 0.7066], ["O", "1a", 0.3424, 0.2166, 0.3568], ["O", "1a", 0.4244, 0.6466, 0.3865], ["O", "1a", 0.4844, 0.3097, 0.0453], ["O", "1a", 0.5784, 0.938, 0.7711], ["O", "1a", 0.6264, 0.6029, 0.8772], ["O", "1a", 0.6944, 0.0628, 0.227], ["O", "1a", 0.8134, 0.3406, 0.5641]]}}, "values": {"volume_Å3_per_atom": 15.97, "density_g_per_cm3": 5.45, "formation_energy_eV_per_atom": -0.825, "band_gap_eV": 1.9, "least_direct_gap_eV": 1.98, "magnetic_order": "none"}, "measured": ["Measured at an unlisted temperature: a = 5.753 Å, b = 7.330 Å, c = 8.119 Å, α = 105.49°, β = 94.39° and γ = 112.42° (Sun et al., Inorganic Chemistry, 2010; COD 4316840). The relaxed volume is 3.8% smaller. In the measured cell, the relaxed fractional coordinates put every atom within 0.15 Å of its measured place. One I atom's 3 nearest O in the measured crystal lie at a mean of 1.81 Å, and in the relaxed one the same atoms lie at a mean of 1.85 Å. Either the calculation or the measurement may be at fault, since published coordinates are often much less sure than the cell."], "notes_on_the_results": {"notes": ["Relaxed BaPd(IO₃)₄: space group P1, 18 atoms in the primitive cell, 15.97 Å³ per atom, 5.45 g/cm³", "Neighbours: Ba has 10 O at 2.70 to 3.28 Å [2 more O at 3.84 to 3.89 Å]. Pd has 4 O (2 at 2.00 and 2 at 2.02 Å) [PdO₄ square, angles 86 to 93°]. I1 and I2 have 4 O (3 at 1.83 to 1.90 and 1 at 2.48 Å) [IO₃ trigonal pyramid]. I3 and I4 have 3 O at 1.83 to 1.89 Å [IO₃ trigonal pyramid]. O1, O8, O9, O10 and O11 have 1 I at 1.83 to 1.86 Å and 1 Ba at 2.70 to 2.77 Å. O2, O5 and O6 have 1 I at 1.88 to 1.90 Å, 1 Pd at 2.00 to 2.02 Å (I–O–Pd 114 to 119°) and 1 Ba at 3.02 to 3.28 Å. O3 has 1 I at 1.90 Å, 1 Pd at 2.00 Å (I–O–Pd 116°) and 1 Ba at 2.89 Å. O4 has 2 I at 1.85 and 2.48 Å (131° apart) and 1 Ba at 2.74 Å. O7 has 2 I at 1.83 and 2.48 Å (138° apart). O12 has 1 I at 1.85 Å. The shortest Ba–Pd distance is 3.97 Å.", "Formation energy: −0.825 eV per atom, from bcc Ba (space group Im-3m), fcc Pd (space group Fm-3m, ferromagnetic in vdW-DF3-opt2, unlike the real metal), solid I₂ (space group Cmce) and O₂ molecules.", "Magnetism: no moments survive from a start with parallel spins.", "Band gap (vdW-DF3-opt2): 1.90 eV, indirect, from the zone-boundary point k = (0, 0, 0.5) to a point near k = (0.03, 0.44, −0.28). The least direct gap is 1.98 eV, at a point near k = (0.04, 0.44, −0.33). Here k is in the reciprocal axes of the conventional cell."]}, "run_times": {"this_calculation": ["VASP, vdW-DF3-opt2 single point, 2 runs (18 atoms): 79 s (24 k-points, spin-polarised, light settings) and 98 s (80 k-points) on 32 vCPUs (AMD EPYC).", "The learned potential PET-OMat, finite-difference Hessian to precondition DFT's relaxation (18 atoms): 17 s on 4 vCPUs (AMD EPYC).", "VASP, vdW-DF3-opt2 relaxation (18 atoms, 24 k-points, 4 steps): 3.5 min on 32 vCPUs (AMD EPYC).", "VASP, vdW-DF3-opt2 single point with band energies (18 atoms, 48 k-points, bands at 196 k-points): 5.2 min on 32 vCPUs (Intel Xeon).", "Together these used 6.2 vCPU-hours."]}}